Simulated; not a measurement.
{"formula": "Cu6NbVTe8", "space_group": "P-42m", "property": "point defect", "of": {"defect": "interstitial H"}, "method": {"name": "HSE06 supercell at one k-point, with the atoms held where r²SCAN+rVV10 left them after a search in PBEsol, and corrected for its size", "program": "VASP 6.6.1, with our DFT code for the band gap and the permittivities, and pydefect 0.10.1 for the correction", "known_error": "Hydrogen's levels were 0.09 eV from measured ones on average in eight semiconductors."}, "notes": ["Charges from +1 to −1 were calculated, in a supercell of 64 atoms whose images lie 11.8 Å apart. There, at one mean-value k-point, away from Γ, VASP relaxed 13 defect structures with PBEsol, and then, with r²SCAN+rVV10, the best at each charge that the defect held. A relaxation stops, often at its first step in the second functional, once it is predicted to gain under 4 meV more in the first or 8 meV in the second, and that gain is counted. One that runs out of steps may have up to 50 meV left. The size correction (after Kumagai and Oba) uses a static permittivity of 10.5 to 10.6 by axis.", "Only its likeliest places were calculated, so a lower one may have been missed. Only the nearest neighbours are listed, so longer bonds may be left out.", "The remaining notes are on the crystal's structure and ground state.", "r²SCAN+rVV10 puts Cu's and Ag's filled d levels too high, so such a compound's gap is typically 0.6 to 1.1 eV too narrow, and can close."], "caution": "Some of these results are doubtful; see the notes after them.", "structure": {"cell": {"a": 5.877, "c": 11.739}, "sites": [["Cu", "2e", 0.5, 0, 0], ["Cu", "2f", 0.5, 0, 0.5], ["Cu", "2g", 0, 0, 0.2506], ["Nb", "1a", 0, 0, 0], ["V", "1c", 0, 0, 0.5], ["Te", "4n", 0.252, 0.252, 0.3745], ["Te", "4n", 0.2606, 0.2606, 0.8691]], "relaxed_in": "r²SCAN+rVV10", "starting_structure": "a guess, made by putting other elements into another crystal's structure, and relaxing or resizing it with learned potentials"}, "values": {"host_band_gap_eV": 1.35, "stable_charges": null, "transition_levels": [{"charges": "+1/0", "above_valence_band_eV": null, "below_conduction_band_eV": null}, {"charges": "0/-1", "above_valence_band_eV": null, "below_conduction_band_eV": null}]}, "ground_state": {"method": "r²SCAN+rVV10", "program": "our DFT code", "energy_above_hull_meV_per_atom": 0, "magnetic_order": "none"}, "notes_on_the_results": {"notes": ["VASP then ran HSE06 on three of the defect's structures and on the perfect cell, with the atoms held. Those are the states that were stable in r²SCAN or might become so, and the hybrid hasn't tested any other charge. The valence-band top is the perfect cell's highest level, moved by r²SCAN's step from its k-point to the true top, and the gap of 1.4 eV is HSE06's by our DFT code. These values leave out spin–orbit coupling, which narrows the ground state's gap by 0.08 eV.", "As the Fermi level rises through the gap, the defect's charge seems to go from +1 to 0, then −1. (+1/0) isn't settled, and came out 0.51 eV above the valence-band top and 0.84 eV below the conduction-band bottom. (0/−1) isn't settled, and came out 0.66 eV above the valence-band top and 0.69 eV below the conduction-band bottom.", "Counting from the valence-band top, the study from r²SCAN+rVV10's energies, in the same gap, has (+1/0) at 0.49 eV; (0/−1) at 0.78 eV.", "At a charge of +1, it has 1 Cu at 1.57 Å and 1 Te at 1.82 Å. At a charge of 0, with one unpaired electron and 54% of the atoms' spin on four V, it has 1 Cu at 1.68 Å and 1 Nb at 1.88 Å. At a charge of −1, it has 1 Nb at 1.79 Å.", "At a charge of 0 the host's own atoms have taken moments in the hybrid, which the runs without spin lack. That can make it far too stable, so these levels and energies can't be trusted."]}, "run_times": {"this_property": ["Our DFT code, r²SCAN single point, 2 runs (16 atoms): 22 s (32 k-points) and 39 s (100 k-points) on 4 vCPUs (AMD EPYC).", "Our DFT code, r²SCAN single point with band energies (16 atoms, 64 k-points, bands at 59 k-points): 23 s on 16 vCPUs (AMD EPYC).", "Our DFT code, r²SCAN single point with band energies, 2 runs (16 atoms): 32 s (64 k-points, bands at 13 k-points) and 33 s (75 k-points, bands at 4 k-points) on 4 vCPUs (AMD EPYC).", "Our DFT code, HSE06 single point with band energies (16 atoms, 75 k-points, bands at 5 k-points): 3.9 min on 32 vCPUs (AMD EPYC).", "Our DFT code, r²SCAN DFPT Γ-point phonons, permittivity and Born charges with their ground state (16 atoms, 64 k-points, further k-points of its own for the field's response): 2.1 min on 16 vCPUs (AMD EPYC).", "pydefect, finite-size charge corrections, 15 runs: 2 s each on 4 vCPUs, summing to 30 s.", "Its runs, timed or not, include those on the perfect crystal, and the semilocal search for the defect's structures."]}}